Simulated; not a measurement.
{"formula": "RaGa2Te4", "space_group": "I422", "property": "spin–orbit splittings at the band edges", "method": {"name": "r²SCAN with spin–orbit coupling", "program": "dft", "known_error": "In our tests on 11 semiconductors with no atom heavier than tellurium, r²SCAN's split-off energies were typically 5% under the measured ones (in Carrier and Wei, arXiv:cond-mat/0403409), while its gaps are usually too narrow, and its spin splittings have had only one test against measurement (Sakano et al., arXiv:1205.3005)."}, "notes": ["The bands, and so the gap, were made self-consistent with spin–orbit coupling, with no atom moved.", "Coordinates of k are in the reciprocal axes of the conventional cell.", "The remaining notes are on the crystal's structure and ground state.", "Nearly all the compounds of Ra from which the hull is built are copies of like elements' compounds, so a missing competing phase is likelier than usual.", "Without spin–orbit coupling, a narrow gap in r²SCAN+rVV10 of a compound of Sb, Te, Hg or Tl can be too wide as well as too narrow.", "With spin–orbit coupling a gap in r²SCAN+rVV10 is usually too narrow, so it needn't be nearer the real one than the gap without."], "caution": "The crystal's structure or ground state is in some doubt; see the notes after the results.", "structure": {"cell": {"a": 8.681, "c": 6.738}, "sites": [["Ra", "2a", 0, 0, 0], ["Ga", "4c", 0, 0.5, 0], ["Te", "8j", 0.1655, 0.6655, 0.25]], "relaxed_in": "r²SCAN+rVV10", "starting_structure": "a calculated one, made by putting other elements into a structure from the Materials Project or the Crystallography Open Database, with its cell estimated from like compounds, by learned potentials and a fit to DFT's volumes"}, "values": {"r²SCAN_gap_without_the_coupling_eV": 0.91, "r²SCAN_gap_with_the_coupling_eV": 0.63, "valence_top_at": "Γ", "conduction_bottom_at": "zone-boundary point k = (1, 0, 0)", "valence_spin_splitting_meV": 0, "valence_spin_splitting_coefficient_α_eV_Å": "under 0.05", "conduction_spin_splitting_meV": 0, "conduction_spin_splitting_coefficient_α_eV_Å": "under 0.05"}, "ground_state": {"method": "r²SCAN+rVV10", "program": "dft", "energy_above_hull_meV_per_atom": 6, "magnetic_order": "none"}, "notes_on_the_results": {"notes": ["Without the coupling, the valence edge at Γ has three levels within 27 meV. With it, the second pair of levels there lies 41 meV lower than the first, and the third 775 meV lower. The closest fit to one threefold level has a split-off energy of 754 meV. That doesn't count as a value, since without the coupling another level lies 590 meV lower, and the coupling here may be strong enough to mingle the two.", "Without the coupling, the conduction edge isn't a threefold level that lies clear of the other bands, so it gets no split-off energy.", "Spins at the valence edge: the band's two branches lie within 1 meV of each other. Near Γ they have no splitting that is linear in k, or one with a coefficient under 0.05 eV Å. The fit gives about 0.039, which is too small to be resolved here.", "Spins at the conduction edge: the band's two branches lie within 1 meV of each other. Near the zone-boundary point k = (1, 0, 0) they have no splitting that is linear in k, or one with a coefficient under 0.05 eV Å. The fit gives about 0.033, which is too small to be resolved here.", "The remaining notes are on the crystal's structure and ground state.", "The crystal lies 6 meV per atom above another structure of this formula, one built by analogy with a form of BaAl₂Te₄, in space group P4/nbm."]}, "run_times": {"this_property": ["r²SCAN single point, 2 runs (7 atoms): 9 s (45 k-points) and 18 s (192 k-points) on 4 vCPUs (Intel Xeon).", "r²SCAN single point with band energies, 2 runs (7 atoms, 96 k-points): 23 s (bands at 6 k-points) and 45 s (bands at 59 k-points) on 4 vCPUs (Intel Xeon).", "r²SCAN+SOC single point with band energies (7 atoms, 4×4×4 k-mesh, with a search for the band edges over many further k-points): 67 s on 16 vCPUs (AMD EPYC).", "Together these used 24 vCPU-minutes."]}}